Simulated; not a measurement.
{"formula": "BiNi2BP2O10", "space_group": "P2_1/m", "property": "dielectric response", "method": {"name": "r²SCAN+U (U = 2.4 eV on Ni) finite displacements for the vibrations and the Born charges, by forces and Berry phases, and HSE06 perturbation theory for the electronic permittivity, at 0 K, in its magnetic order", "program": "dft", "known_error": "In our tests of this method on magnetic insulators in which HSE06 gave a value, most of them with a U, the electronic permittivity was typically 5% from the measured one (12 crystals, whose mean errors reached 10%), and the static one typically 7% (15, many measured at room temperature, whose mean errors reached 21%)."}, "notes": ["The indices and the reflectance, at normal incidence, hold well below the gap and above the vibrations, and the polarisability is by Clausius and Mossotti's relation. A single permittivity is a mean over directions, and the single index and the reflectance follow from the mean electronic permittivity. The principal indices are listed lowest first, and the birefringence is their spread.", "Tensors have x along a and y in the plane of a and b, and a Born tensor is that of the atom at its site's listed position, with a row for each direction of the field. An element's sites are numbered in the structure's order.", "The listed frequencies are harmonic, at Γ and transverse, with each degenerate set given once. Stability away from Γ wasn't calculated.", "The values leave out spin–orbit coupling.", "The remaining notes are on the crystal's structure and ground state.", "In our tests on oxides of divalent Mn or Ni, the gap in r²SCAN with a U was mostly too narrow, by up to 1.8 eV.", "r²SCAN+U can choose the wrong magnetic order, or give one to a crystal that really has none."], "caution": "Some of these results are doubtful; see the notes after them.", "values": {"static_permittivity": 11.7, "electronic_permittivity": 3.45, "ionic_permittivity": 8.23, "refractive_index": 1.86, "principal_refractive_indices": [1.827, 1.867, 1.88], "birefringence": 0.053, "reflectance_below_the_gap": 0.09, "electronic_polarisability_Å3_per_formula_unit": 18.5, "static_permittivity_tensor": [[10.9, 0, 2.01], [0, 15.8, 0], [2.01, 0, 8.35]], "electronic_permittivity_tensor": [[3.44, 0, 0.07], [0, 3.53, 0], [0.07, 0, 3.39]], "born_charges_e": [{"site": "Bi", "mean": 4.18, "tensor": [[4.25, 0, 0.37], [0, 4.76, 0], [0.64, 0, 3.52]]}, {"site": "Ni", "mean": 2.27, "tensor": [[2.52, 0.1, -0.13], [0.06, 2.16, 0.06], [-0.12, 0.22, 2.15]]}, {"site": "B", "mean": 2.63, "tensor": [[1.92, 0, 0.38], [0, 2.66, 0], [-0.06, 0, 3.3]]}, {"site": "P", "mean": 3.91, "tensor": [[3.47, -0.17, 0.24], [-0.16, 4.25, -0.3], [0.03, -0.26, 4.01]]}, {"site": "O1", "mean": -1.89, "tensor": [[-2.24, 0, 0.02], [0, -1.4, 0], [-0.23, 0, -2.04]]}, {"site": "O2", "mean": -1.89, "tensor": [[-2.18, 0, -0.39], [0, -1.51, 0], [0.24, 0, -1.99]]}, {"site": "O3", "mean": -1.76, "tensor": [[-1.9, -0.33, 0.54], [-0.33, -1.47, -0.03], [0.57, -0.04, -1.91]]}, {"site": "O4", "mean": -2.03, "tensor": [[-1.82, 0.54, -0.29], [0.64, -1.82, 0.68], [-0.46, 0.72, -2.44]]}, {"site": "O5", "mean": -1.97, "tensor": [[-1.72, -0.42, -0.21], [-0.65, -2.99, 0.28], [-0.1, 0.13, -1.18]]}, {"site": "O6", "mean": -1.94, "tensor": [[-1.41, 0.49, -0.35], [0.5, -2.38, 0.92], [-0.22, 0.84, -2.02]]}], "infrared_active_frequencies_cm-1": [72, 101, 117, 131, 136, 143, 168, 211, 212, 217, 223, 240, 261, 272, 291, 298, 321, 333, 350, 360, 412, 425, 443, 457, 511, 531, 541, 559, 561, 576, 618, 619, 638, 760, 861, 902, 922, 995, 1012, 1014, 1032, 1038, 1074, 1108, 1176], "permittivity_that_each_adds": [2.05, 0.04, 0.72, 0.43, 0.42, 0.13, 0.06, 0.04, 1.01, 0.2, 0.58, 0.23, 0.1, 0.01, 0.44, 0.1, 0.0, 0.11, 0.0, 0.01, 0.0, 0.03, 0.08, 0.01, 0.01, 0.04, 0.03, 0.04, 0.01, 0.16, 0.17, 0.02, 0.01, 0.01, 0.09, 0.21, 0.06, 0.04, 0.0, 0.21, 0.18, 0.0, 0.05, 0.09, 0.01], "other_optical_frequencies_cm-1": [79, 90, 91, 110, 149, 154, 166, 170, 190, 194, 197, 208, 214, 232, 244, 258, 264, 302, 318, 332, 336, 346, 368, 396, 412, 430, 445, 529, 536, 536, 558, 574, 597, 629, 633, 636, 760, 874, 900, 922, 1010, 1017, 1025, 1044, 1059, 1085, 1087, 1131], "highest_polar_longitudinal_frequency_cm-1": 1192}, "structure": {"cell": {"a": 5.052, "b": 11.262, "c": 6.335, "beta": 107.1}, "sites": [["Bi", "2e", 0.2489, 0.25, 0.0566], ["Ni", "4f", 0.1509, 0.6058, 0.6648], ["B", "2e", 0.4377, 0.25, 0.512], ["P", "4f", 0.2937, 0.5645, 0.2144], ["O", "2e", 0.1513, 0.25, 0.3639], ["O", "2e", 0.6258, 0.25, 0.3743], ["O", "4f", 0.0833, 0.5492, 0.3451], ["O", "4f", 0.1463, 0.6253, 0.9922], ["O", "4f", 0.4303, 0.0518, 0.1815], ["O", "4f", 0.4658, 0.1446, 0.6542]], "relaxed_in": "r²SCAN+U (U = 2.4 eV on Ni)", "starting_structure": "a measured one from the Crystallography Open Database"}, "ground_state": {"method": "r²SCAN+U", "program": "dft", "energy_above_hull_meV_per_atom": 0, "magnetic_order": "antiferromagnetic"}, "notes_on_the_results": {"notes": ["Perturbation theory here doesn't take r²SCAN with spin, so the electronic permittivity is HSE06's, on the same structure. The field's k-mesh was a little too coarse. So HSE06's response is corrected by half of the change that PBEsol+U shows from that mesh to a converged one, since HSE06's electronic permittivity changed by about that share in our tests. Uncorrected, the mean electronic permittivity is 3.43.", "Of the 8.23 that the ions add to the mean permittivity, 2.05 comes from the vibration at 72 cm⁻¹ (kinetic energy 43% Bi, 25% O and 24% Ni), 1.01 from that at 212 cm⁻¹ (44% O and 40% Ni) and 0.72 from that at 117 cm⁻¹ (57% Bi, 20% O and 16% Ni). The polar vibrations' mean frequency, weighted by what each adds and taken over inverse squares, is 121 cm⁻¹.", "The lowest optical vibration's kinetic energy is 43% Bi, 25% O and 24% Ni, and the highest one's 64% O and 35% P.", "The structure's symmetry forbids piezoelectricity.", "For comparison, the crystal was relaxed again and calculated wholly in PBEsol, with a U of 6.2 eV on Ni. Its volume there is 0.1% smaller. That gives a mean electronic permittivity of 3.82 and a static one of 11.9, with the lowest vibration at 72 cm⁻¹. That relaxation, and any run in PBEsol with phonons or Berry phases, count in this record's times, but not in its values."]}, "run_times": {"this_property": ["r²SCAN+U finite-difference Γ-point phonons with their ground state (32 atoms, 24 k-points, spin-polarised): 70 min on 16 vCPUs (AMD EPYC).", "r²SCAN+U single point with Berry-phase polarisation, 53 runs (32 atoms, 40 k-points, spin-polarised): 1.9 to 2.9 min each on 16 vCPUs (AMD EPYC), summing to 2.0 h.", "HSE06 single point (32 atoms, 8 k-points, spin-polarised): 60 s on 16 vCPUs (AMD EPYC).", "HSE06 DFPT permittivity and Born charges with their ground state (32 atoms, 8 k-points, spin-polarised): 48 min on 16 vCPUs (AMD EPYC).", "PBEsol+U single point (32 atoms, 24 k-points, spin-polarised): 46 s on 4 vCPUs (AMD EPYC).", "PBEsol+U single point, 2 runs (32 atoms, 126 k-points, spin-polarised): 44 to 49 s each on 16 vCPUs (AMD EPYC).", "PBEsol+U single point with band energies, 6 runs (32 atoms, 126 k-points, spin-polarised): from 47 s (bands at 20 k-points) to 2.1 min (bands at 96 k-points) on 16 vCPUs (AMD EPYC), summing to 8.0 min.", "PBEsol+U DFPT permittivity and Born charges with their ground state, 2 runs (32 atoms, spin-polarised): 2.7 min (8 k-points) and 7.1 min (24 k-points, 192-point k-mesh for the field's response in a reduced basis) on 16 vCPUs (AMD EPYC).", "PBEsol+U relaxation (32 atoms, 24 k-points, spin-polarised, 6 steps): 34 s on 16 vCPUs (AMD EPYC).", "PBEsol+U DFPT Γ-point phonons, permittivity and Born charges with their ground state (32 atoms, 24 k-points, 192-point k-mesh for the field's response in a reduced basis, spin-polarised): 57 min on 16 vCPUs (AMD EPYC).", "Together these used 84 vCPU-hours."]}}